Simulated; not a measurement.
{"formula": "Pb2B2O5", "space_group": "P1", "property": "large polarons", "method": {"name": "r²SCAN, by Fröhlich's model and Feynman's solution of it, from the band masses, the Born charges and the vibrations at Γ", "program": "dft", "known_error": "In our tests on six simple semiconductors and halides, the electrons' coupling lay within 20% of the value that follows from measurements in five (listed by Devreese, arXiv:cond-mat/0004497) and was half of it in CuCl (whose measured phonon we took from memory), and holes, edges of d or f bands and compounds of Pb, Bi or Po weren't tested."}, "notes": ["Spin–orbit coupling is left out. Where an edge is made of the levels of Pb, other than s levels, it can change that carrier's mass severalfold, and the other values change with the mass.", "Masses are in electron masses, at the polar phonons' energy from each band edge, and α is the Fröhlich coupling. The model leaves out short-range forces, which can trap a carrier whatever its α.", "Here k is in the reciprocal vectors of the cell that is given.", "The remaining notes are on the crystal's structure and ground state.", "The gap in r²SCAN is typically 20 to 30% too narrow, by our tests.", "With spin–orbit coupling a gap in r²SCAN is usually too narrow, so it needn't be nearer the real one than the gap without."], "values": {"electron_frohlich_coupling": 3.53, "electron_polaron_binding_meV": 168, "electron_polaron_mass_m_e": 2.8, "hole_frohlich_coupling": 5.96, "hole_polaron_binding_meV": null, "hole_polaron_mass_m_e": null, "mean_longitudinal_polar_phonon_meV": 46}, "structure": {"cell": {"a": 6.999, "b": 7.243, "c": 7.843, "alpha": 76.39, "beta": 76.63, "gamma": 73.66}, "sites": [["Pb", "1a", 0, 0, 0], ["Pb", "1a", 0.0168, 0.0841, 0.4871], ["Pb", "1a", 0.1926, 0.5564, 0.328], ["Pb", "1a", 0.566, 0.9541, 0.8559], ["Pb", "1a", 0.6642, 0.4707, 0.6621], ["Pb", "1a", 0.7514, 0.4872, 0.1711], ["B", "1a", 0.0431, 0.6396, 0.7983], ["B", "1a", 0.1895, 0.3099, 0.6991], ["B", "1a", 0.2023, 0.3453, 0.0069], ["B", "1a", 0.4906, 0.8596, 0.3942], ["B", "1a", 0.5234, 0.1634, 0.1583], ["B", "1a", 0.53, 0.1572, 0.4825], ["O", "1a", 0.0334, 0.2586, 0.0983], ["O", "1a", 0.0455, 0.1889, 0.7305], ["O", "1a", 0.0782, 0.5215, 0.6735], ["O", "1a", 0.117, 0.562, 0.9557], ["O", "1a", 0.305, 0.266, 0.8427], ["O", "1a", 0.3255, 0.2877, 0.5236], ["O", "1a", 0.3445, 0.3235, 0.1262], ["O", "1a", 0.4699, 0.9702, 0.2272], ["O", "1a", 0.4866, 0.6675, 0.4335], ["O", "1a", 0.5153, 0.9504, 0.5223], ["O", "1a", 0.614, 0.2102, 0.2933], ["O", "1a", 0.6627, 0.1712, 0.5965], ["O", "1a", 0.6709, 0.1463, 0.9938], ["O", "1a", 0.9023, 0.4318, 0.407], ["O", "1a", 0.9314, 0.8271, 0.7695]], "relaxed_in": "r²SCAN", "starting_structure": "a calculated one from the Materials Project"}, "ground_state": {"method": "r²SCAN", "program": "dft", "energy_above_hull_meV_per_atom": 0, "magnetic_order": "none"}, "notes_on_the_results": {"notes": ["ε∞ is 4.17 and ε₀ is 13.5, and 1/ε∞ − 1/ε₀, as a mean over directions, is 0.165. The longitudinal polar modes that screen most lie between 18 and 134 meV. One mean stands for them only roughly.", "Electrons, at the zone-boundary point k = (0, 0.5, 0): the conductivity mass is 1.2, and α uses ⟨√m⟩² = 1.2. Summed over the polar modes, α is 3.53, and with a mean phonon of 45 meV the length √(ħ/2mω) is 8.2 Å. The polaron is bound by 168 meV, and its mass is 2.8. By direction and band, the masses run from about 0.72 to 2.9 or more, so one mass stands for them only roughly.", "Holes, at the zone-boundary point k = (0.5, 0.5, 0.5): the conductivity mass is 3.9, and α uses ⟨√m⟩² = 3.5. Summed over the polar modes, α is 5.96, and with a mean phonon of 45 meV the length √(ħ/2mω) is 4.9 Å. The polaron is bound by 300 meV, and its mass is 33. With the band's anisotropy, the coupling adds to the polaron's mass, to first order, as α = 6.91 would in a round band. By direction and band, the masses run from about 1.8 to 14 or more, so one mass stands for them only roughly. The polaron's binding and mass count as no value, since so strongly coupled a carrier may well trap itself and hop, which a large polaron's model doesn't describe. Another valley at a point near k = (0.53, 0.02, 0.24), 0.06 eV further from the gap, is left out.", "Each band within 0.12 eV of an edge is calculated out to 0.4 Å⁻¹ from it, and interpolated smoothly between the calculated directions. The conductivity mass is from the carriers' mean squared speed in those bands, by Boltzmann's weights. Their kT is set to two fifths of the phonons' energy, so that a parabolic band's current would be carried at that energy.", "For the coupling and the range of masses, a band is taken as a parabola in each direction, which understates α and the polaron's mass where it flattens further out. Where it doesn't reach the phonons' energy, the parabola is fitted where it comes nearest to that, and is rough. In the coupling, a split-off band counts by its Boltzmann factor at 300 K, or is left out if it's over 0.04 eV away and flat in some direction. A polaron's mass is the conductivity mass times the factor that Feynman's whole solution gives for the ellipsoid that best fits its band."]}, "run_times": {"this_property": ["r²SCAN DFPT Γ-point phonons, permittivity and Born charges with their ground state (27 atoms, 36 k-points, further k-points of its own for the field's response): 1.8 min on 16 vCPUs (AMD EPYC).", "r²SCAN single point with band energies, 5 runs (27 atoms, 36 k-points): from 8 s (bands at 15 k-points) to 55 s (bands at 189 k-points) on 16 vCPUs, summing to 2.0 min.", "Together these used 60 vCPU-minutes."]}}